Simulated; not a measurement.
{"series": "Adatoms on Cu(100) with Ir in a quarter of its top layer", "what_changes": "the adatom", "about": "These values are gathered from the members' own records, and the series may have further members that aren't given here. A pair of members is compared in the methods that have both. The methods disagree on it if two put it in opposite orders, each by more than any stated margin, and it's otherwise too close to tell if one is within that margin. Signs are counted likewise. A percentage is null where the mean size is within the margin. Agreement between methods doesn't show that they're right.", "quantities": [{"quantity": "barrier for hopping, in the easiest direction, in eV", "methods_and_checks": ["Plane-wave PAW in the DFT code. Sites and paths were searched on a learned potential that was corrected to each member's first method, and were converged in every semilocal one, while any hybrid's values are single points. A barrier for hopping is the highest saddle on the lowest route that was found from the adatom's lowest site to a copy of it, less that site's energy. On flat faces, mostly of metals, r²SCAN+rVV10's barriers have a median error of 26% against 87 measurements, which misses our mark of 20%. No strained, capped, alloyed or partly covered metal was among them."], "members": [{"member": "Co", "note": "Its own record lists a doubt, and the adatom is only metastable on the surface. In r²SCAN+rVV10, PBEsol and RPBE its slab has a lower, reconstructed top layer, from which any adsorption energy counts.", "RPBE": 0.419}, {"member": "Mo", "note": "Its own record lists a doubt, and the adatom is only metastable on the surface. A rearranged structure has an adsorption energy of -5.10 eV in r²SCAN+rVV10.", "r²SCAN+rVV10": 0.927, "PBEsol": 0.949, "RPBE": 0.969}, {"member": "Ru", "note": "Its own record lists a doubt, and the adatom is only metastable on the surface. A rearranged structure has an adsorption energy of -5.29 eV in r²SCAN+rVV10.", "r²SCAN+rVV10": 1.019, "PBEsol": 1.117, "RPBE": 1.093}], "agreement": {"margin": 0.02, "all methods": {"on_each_member's_sign": {"agree": 2, "disagree": 0}, "on_each_pair's_order": {"agree": 1, "disagree": 0}}, "r²SCAN+rVV10 against RPBE": {"on_each_member's_sign": {"agree": 2, "disagree": 0}, "on_each_pair's_order": {"agree": 1, "disagree": 0}, "mean_difference": -0.058, "mean_absolute_difference_as_percent_of_the_mean_size": 5.6, "mean_absolute_difference_in_changes_between_members_as_percent_of_their_mean_size": 25.8}, "PBEsol against RPBE": {"on_each_member's_sign": {"agree": 2, "disagree": 0}, "on_each_pair's_order": {"agree": 1, "disagree": 0}, "mean_difference": 0.002, "mean_absolute_difference_as_percent_of_the_mean_size": 2.1, "mean_absolute_difference_in_changes_between_members_as_percent_of_their_mean_size": 35.5}}}, {"quantity": "barrier for exchange with a surface atom, in eV", "methods_and_checks": ["Plane-wave PAW in the DFT code. Sites and paths were searched on a learned potential that was corrected to each member's first method, and were converged in every semilocal one, while any hybrid's values are single points. In an exchange the adatom takes a surface atom's place, and that atom becomes the adatom. On flat faces, mostly of metals, r²SCAN+rVV10's barriers have a median error of 26% against 87 measurements, which misses our mark of 20%. No strained, capped, alloyed or partly covered metal was among them."], "members": [{"member": "Co", "note": "Its own record lists a doubt, and the adatom is only metastable on the surface. In r²SCAN+rVV10, PBEsol and RPBE its slab has a lower, reconstructed top layer, from which any adsorption energy counts.", "r²SCAN+rVV10": 0.67, "PBEsol": 0.483, "RPBE": 0.265}, {"member": "Cu", "note": "Its own record lists a doubt. In r²SCAN+rVV10, PBEsol and RPBE its slab has a lower, reconstructed top layer, from which any adsorption energy counts.", "r²SCAN+rVV10": 0.781, "PBEsol": 0.758}], "agreement": {"margin": 0.02, "all methods": {"on_each_member's_sign": {"agree": 2, "disagree": 0}, "on_each_pair's_order": {"agree": 1, "disagree": 0}}, "PBEsol against r²SCAN+rVV10": {"on_each_member's_sign": {"agree": 2, "disagree": 0}, "on_each_pair's_order": {"agree": 1, "disagree": 0}, "mean_difference": -0.105, "mean_absolute_difference_as_percent_of_the_mean_size": 14.5, "mean_absolute_difference_in_changes_between_members_as_percent_of_their_mean_size": 147.7}}}, {"quantity": "adsorption energy, in eV", "methods_and_checks": ["Plane-wave PAW in the DFT code. Sites and paths were searched on a learned potential that was corrected to each member's first method, and were converged in every semilocal one, while any hybrid's values are single points. An adsorption energy is from the clean slab and the free atom, and is negative where the atom binds. Against 26 measured adsorption energies of metal atoms, nearly all on metals, r²SCAN+rVV10's median error is 26% (0.53 eV; always guessing the measured median gives 15%), and it binds too strongly in 21. That misses our mark of 10%."], "members": [{"member": "Co", "note": "Its own record lists a doubt, and the adatom is only metastable on the surface. In r²SCAN+rVV10, PBEsol and RPBE its slab has a lower, reconstructed top layer, from which any adsorption energy counts.", "r²SCAN+rVV10": -3.931, "PBEsol": -4.358, "RPBE": -3.216}, {"member": "Cu", "note": "Its own record lists a doubt. In r²SCAN+rVV10, PBEsol and RPBE its slab has a lower, reconstructed top layer, from which any adsorption energy counts.", "r²SCAN+rVV10": -3.703, "PBEsol": -3.659, "RPBE": -2.773}, {"member": "Mo", "note": "Its own record lists a doubt, and the adatom is only metastable on the surface. A rearranged structure has an adsorption energy of -5.10 eV in r²SCAN+rVV10.", "r²SCAN+rVV10": -3.719, "PBEsol": -4.592, "RPBE": -3.406}, {"member": "Ru", "note": "Its own record lists a doubt, and the adatom is only metastable on the surface. A rearranged structure has an adsorption energy of -5.29 eV in r²SCAN+rVV10.", "r²SCAN+rVV10": -4.639, "PBEsol": -5.355, "RPBE": -3.992}, {"member": "W", "note": "Its own record lists a doubt, and the adatom is only metastable on the surface. A rearranged structure has an adsorption energy of -6.86 eV in r²SCAN+rVV10. In r²SCAN+rVV10, PBEsol and RPBE its slab has a lower, reconstructed top layer, from which any adsorption energy counts.", "r²SCAN+rVV10": -5.104, "PBEsol": -5.945, "RPBE": -4.687}], "agreement": {"margin": 0.02, "all methods": {"on_each_member's_sign": {"agree": 5, "disagree": 0}, "on_each_pair's_order": {"agree": 8, "disagree": 1, "too_close_to_tell": 1}}, "PBEsol against r²SCAN+rVV10": {"on_each_member's_sign": {"agree": 5, "disagree": 0}, "on_each_pair's_order": {"agree": 8, "disagree": 1, "too_close_to_tell": 1}, "mean_difference": -0.563, "mean_absolute_difference_as_percent_of_the_mean_size": 13.8, "mean_absolute_difference_in_changes_between_members_as_percent_of_their_mean_size": 60.4}, "RPBE against r²SCAN+rVV10": {"on_each_member's_sign": {"agree": 5, "disagree": 0}, "on_each_pair's_order": {"agree": 8, "disagree": 1, "too_close_to_tell": 1}, "mean_difference": 0.604, "mean_absolute_difference_as_percent_of_the_mean_size": 14.3, "mean_absolute_difference_in_changes_between_members_as_percent_of_their_mean_size": 41.2}}}]}